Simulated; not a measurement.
{"formula": "Cu3PSe2S2", "space_group": "Pmn2_1", "property": "spin–orbit splittings at the band edges", "method": {"name": "r²SCAN with spin–orbit coupling", "program": "dft", "known_error": "In our tests on 11 semiconductors with no atom heavier than tellurium, r²SCAN's split-off energies were typically 5% under the measured ones (in Carrier and Wei, arXiv:cond-mat/0403409), while its gaps are usually too narrow, and its spin splittings have had only one test against measurement (Sakano et al., arXiv:1205.3005)."}, "notes": ["The bands, and so the gap, were made self-consistent with spin–orbit coupling, with no atom moved.", "The remaining notes are on the crystal's structure and ground state.", "r²SCAN puts Cu's and Ag's filled d levels too high, so such a compound's gap is typically 0.6 to 1.1 eV too narrow, and can close."], "caution": "Some of these results are doubtful; see the notes after them.", "values": {"r²SCAN_gap_without_the_coupling_eV": 0.81, "r²SCAN_gap_with_the_coupling_eV": 0.8, "valence_top_at": "Γ", "conduction_bottom_at": "Γ", "valence_spin_splitting_meV": 7, "valence_spin_splitting_coefficient_α_eV_Å": 0.1, "conduction_spin_splitting_meV": 0, "conduction_spin_splitting_coefficient_α_eV_Å": 0.13}, "structure": {"cell": {"a": 7.371, "b": 6.509, "c": 6.238}, "sites": [["Cu", "2a", 0, 0.1721, 0], ["Cu", "4b", 0.2476, 0.3406, 0.4621], ["P", "2a", 0, 0.8188, 0.492], ["Se", "2a", 0, 0.1435, 0.6127], ["Se", "2a", 0, 0.8241, 0.1311], ["S", "4b", 0.2348, 0.6623, 0.6016]], "relaxed_in": "r²SCAN", "starting_structure": "a calculated one from the Materials Project"}, "ground_state": {"method": "r²SCAN", "program": "dft", "energy_above_hull_meV_per_atom": 18, "magnetic_order": "none"}, "notes_on_the_results": {"notes": ["r²SCAN's gap with the coupling, 0.80 eV, is well under HSE06's with spin–orbit coupling, 1.57, which can make the spin splittings many times too large.", "Without the coupling, neither edge is a threefold level that lies clear of the other bands, so no split-off energy is given.", "Spins at the valence edge: the band's two branches lie 7.5 meV apart. The edge lies 0.040 Å⁻¹ from Γ, where time reversal makes them meet, and under 1 meV higher than the band there. Near Γ they part by 2αk, with a linear coefficient α of 0.10 eV Å along [0 1 0] and next to nothing across it. The spins keep mostly to one axis, along [1 0 0]. Their component along it makes up 91% of their squared length, with each direction of k weighted by its splitting squared. By the same measure, Rashba's pattern makes up 79%.", "Spins at the conduction edge: the band's two branches lie within 1 meV of each other. Near Γ they part by 2αk, with a linear coefficient α of 0.13 eV Å along [0 1 0], 0.09 along [1 0 0], and next to nothing at right angles to both. The spins circle round the point at right angles to k, in Rashba's pattern. Their component along any one axis makes up at most 70% of their squared length, with each direction of k weighted by its splitting squared. By the same measure, Rashba's pattern makes up 96%."]}, "run_times": {"this_property": ["r²SCAN+SOC single point with band energies (16 atoms, 54 k-points, with a search for the band edges over many further k-points): 95 s on 16 vCPUs (AMD EPYC)."]}}